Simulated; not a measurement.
{"formula": "Rb6CaBr8", "space_group": "R-3", "property": "refractive index and optical absorption", "method": {"name": "r²SCAN+rVV10 by independent particles, moved to HSE06's gap, without excitons, local fields, phonons or spin–orbit coupling", "program": "dft", "known_error": "In our tests on 54 crystals with direct gaps over 1.2 eV, it missed the refractive index measured below the gap by 3% on average, while Abbe numbers were about a quarter too high, and absorption near the edge was often only half the measured."}, "notes": ["The onsets rest on HSE06's gap, which is too narrow in such halides, and leave out excitons, which lower a real edge and so take back part of that error. In our tests on five, that gap lay from 1.5 eV under the measured edge of absorption to 0.3 above it.", "The remaining notes are on the crystal's structure and ground state.", "The gap of a halide in r²SCAN+rVV10 is typically 25 to 35% too narrow, by our tests."], "caution": "Some of these results are doubtful; see the notes after them.", "values": {"refractive_index_at_long_wavelengths": 1.65, "electronic_permittivity": 2.72, "refractive_index_at_589_nm": 1.67, "refractive_index_at_589_nm_by_polarisation": {"across c": 1.67, "along c": 1.68}, "birefringence_at_long_wavelengths": 0.001, "birefringence_at_589_nm": 0.002, "abbe_number": 38, "onset_of_direct_absorption_at_1_per_μm_eV": 5.42, "onset_above_band_gap_eV": 0.03, "onset_of_direct_absorption_at_10_per_μm_eV": 6.21, "direct_absorption_at_589_nm_per_μm": 0, "efficiency_of_an_ideal_solar_cell_0.5_μm_thick_by_direct_absorption_percent": 0.0}, "structure": {"cell": {"a": 9.901, "c": 19.779}, "sites": [["Rb", "18f", 0.0172, 0.4071, 0.9193], ["Ca", "3a", 0, 0, 0], ["Br", "6c", 0, 0, 0.3436], ["Br", "18f", 0.0084, 0.2458, 0.0832]], "relaxed_in": "r²SCAN+rVV10", "starting_structure": "a calculated one from the Alexandria database"}, "ground_state": {"method": "r²SCAN+rVV10", "program": "dft", "energy_above_hull_meV_per_atom": 26, "magnetic_order": "none"}, "notes_on_the_results": {"notes": ["Every transition is moved up by 0.67 eV, which makes the least direct gap 5.39 eV, as in HSE06. That is also its band gap.", "The transition across r²SCAN+rVV10's least direct gap, at Γ, is allowed: its Kane energy 2|p|²/m is 3.58 eV, as a mean over polarisations (5.4 across c and 0.00 along c). That is summed over the 2 transitions within about 0.03 eV of the lowest.", "Some polarisation reaches 1 per μm at 5.41 eV, and at 5.66 eV all of them do, a spread of 0.25 eV. By axis, it is first reached at 5.41 eV across c and 5.66 eV along c.", "Up to 12 eV, the mean ε₂, smoothed by 0.1 eV, has peaks of 0.82 at 6.3 eV, 3.2 at 7.6 eV and 4.4 at 8.7 eV.", "Spin–orbit coupling, which is left out, narrows the least direct gap by 0.17 eV, and may move the onsets by as much."]}, "run_times": {"this_property": ["HSE06 single point with band energies (15 atoms, 16 k-points, bands at 3 k-points): 34 s on 16 vCPUs (Intel Xeon).", "r²SCAN+rVV10 single point with independent-particle optics (15 atoms, 50 k-points, 160 bands, k·p interpolation between the k-points): 2.1 min on 4 vCPUs (Intel Xeon).", "r²SCAN+rVV10 single point with independent-particle optics (15 atoms, 50 k-points, 1 k-point for the optics, 55 empty bands): 54 s on 4 vCPUs (Intel Xeon).", "Together these used 21 vCPU-minutes."]}}